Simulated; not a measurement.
{"material": "amorphous SiO₂/largely crystalline HfO₂ with an oxide layer of 75% Li and 25% Ca", "family": "dipole layers between amorphous silica and largely crystalline hafnia", "design": {"dopant": "Li", "codopant": "Ca", "share": 25}, "added_cations_1e14_per_cm2": {"Ca": 1.81, "Li": 5.44}, "method": "Learned potentials made this structure. NEP89 quenched the two films, and PET-MAD relaxed them, and then, with every mass set to 25 u, melted the middle of the stack at 5000 K, held it at 3200 K for 4.5 ps, cooled it to 1400 K in 9 ps and then to 100 K, and relaxed it. r²SCAN at 500 eV (PAW, Γ point, dipole correction) then relaxed it for up to 12 steps, towards 0.12 eV/Å. Atoms tagged 0 stayed where the potentials put them, and those tagged 2 moved as one body. The undoped stacks' and crystalline oxides' values were calculated beforehand in the DFT code, with the same PAW files. A threshold shift is the vacuum step of a blank, which is the same stack with a layer of HfO₂, less this stack's.", "check_against_measurements": "This method missed its check: for six elements, differences between mean shifts were 0.32 V off, where 0.25 was allowed and predicting no change gives 0.44. That supports a large change's direction, and not its size. The other quantities are unchecked. No measured shift was compared for Ca. No measured shift was compared for Li.", "limits": "There is no silicon channel, gate metal or fixed charge, and the layer was put at the interface by hand. The potentials have no explicit long-range electrostatics. PET-MAD's energies favour large dipoles more than r²SCAN's do, so it probably exaggerates differences between layers. The slab's free faces can set its gap. The melt's height is fixed by an assumed volume for each oxide, which the added thickness mostly repeats.", "note": "This is one small glass. Its step scatters from glass to glass by 0.6 to 1.2 V, depending on the layer, so only the mean of many is a prediction. A state's shares are as the DFT code divides it among the atoms, and another division would give other shares.", "zero_of_the_shifts": "The blank only adds HfO₂ to HfO₂, which should shift nothing, yet its vacuum step lies 0.26 ± 0.05 V from that of the stack with no layer, for an unknown cause. So the zero of these shifts is unsure by about that much, and those from the blank were mostly more negative than the measured ones.", "threshold_shift_of_all_cells_V": {"mean": -0.872, "standard_error": 0.086, "cells": 127, "mean_from_the_stack_with_no_layer": -0.613}, "r2SCAN": {"vacuum_step_hafnia_less_silica_eV": -1.778, "slab_gap_eV": 3.403, "highest_filled_state_shares": {"O": 0.94, "Si": 0.03, "Hf": 0.0, "Ca": 0.02, "Li": 0.01}, "lowest_empty_state_shares": {"O": 0.4, "Si": 0.0, "Hf": 0.6, "Ca": 0.0, "Li": 0.0}, "threshold_shift_V": 0.779, "largest_force_left_eV_per_angstrom": 0.081, "dopants": {"Ca": {"effective_coordination_number": 3.83, "oxygen_bond_angstrom": 2.297, "share_of_its_oxygens_on_Si": 0.75, "share_of_its_oxygens_on_Hf": 0.38}, "Li": {"effective_coordination_number": 2.86, "oxygen_bond_angstrom": 1.928, "share_of_its_oxygens_on_Si": 0.81, "share_of_its_oxygens_on_Hf": 0.31}}, "Si_O_Si_bridges": 41, "oxygens_on_one_Si": 14, "O_O_bonds": 0}, "structure_from_the_learned_potentials": {"cell_angstrom": [10.5, 10.5, 28.0], "elements": "O O Si Si Si Si O Si O O O Si O O O O O O O O Si Si Si Si O O O O O O O Si O O O O O O Si O Si O O O Si Si Si Si O O Si Si Si O O O Si O O O O O O Si Si Si O O O O O O Hf O O O Hf O Hf O O Hf Hf O Hf O O O O Hf O Hf Hf O O O O O O O O O O O O O O O O Hf O O Hf Hf O Hf O O O O Hf Hf Hf O Hf Hf Hf Hf O O O O O O Hf O O O O Hf Hf O O Hf Ca Li Li O Ca Li O Li O Li Li O O", "tags": "0100001111100111010100100100001000100110110110111110111110110001001100001121112222212221222111221122212121111112122221121212122112112221121121211111111111111", "positions_angstrom": [[1.488, 1.186, 7.149], [3.915, 1.388, 10.419], [5.208, 3.607, 6.494], [2.001, 6.512, 8.714], [0.108, 1.765, 7.844], [2.524, 10.424, 6.924], [8.652, 2.484, 10.95], [8.535, 9.197, 10.096], [3.284, 1.477, 13.026], [5.654, 0.358, 12.047], [7.166, 8.899, 11.003], [10.142, 4.735, 8.144], [2.964, 9.984, 8.442], [8.874, 5.072, 11.671], [4.652, 9.357, 10.23], [7.412, 9.582, 13.958], [0.076, 7.246, 5.35], [6.02, 7.912, 15.459], [6.92, 10.474, 6.362], [5.331, 8.431, 12.795], [5.449, 0.636, 6.696], [6.545, 5.991, 6.635], [0.546, 5.706, 15.055], [3.738, 6.014, 6.358], [5.057, 3.62, 8.11], [6.731, 4.051, 10.21], [7.717, 6.801, 5.879], [5.443, 2.107, 6.017], [2.614, 6.814, 5.526], [1.752, 9.341, 5.992], [2.287, 6.755, 10.288], [5.653, 4.68, 9.173], [9.348, 0.839, 7.335], [1.266, 7.563, 7.718], [7.664, 3.924, 13.564], [9.539, 5.99, 7.323], [3.376, 6.123, 7.943], [3.463, 6.216, 12.594], [8.297, 4.0, 10.571], [9.103, 8.836, 6.465], [5.692, 9.356, 11.471], [0.307, 1.766, 9.441], [10.342, 3.314, 7.364], [9.282, 0.03, 10.663], [7.819, 0.279, 14.977], [9.23, 7.217, 6.279], [4.535, 1.544, 12.056], [5.944, 8.955, 14.223], [4.532, 5.293, 10.178], [9.069, 4.432, 9.254], [9.944, 1.495, 10.864], [4.172, 0.146, 9.321], [3.236, 5.531, 11.19], [7.322, 0.023, 16.638], [5.49, 2.77, 12.615], [8.149, 6.576, 13.67], [6.413, 3.001, 13.951], [7.96, 9.428, 8.559], [0.531, 1.826, 11.952], [9.426, 7.931, 10.443], [6.523, 4.466, 6.068], [3.907, 4.44, 5.93], [3.986, 0.092, 6.176], [8.664, 5.133, 13.298], [1.427, 7.761, 6.102], [8.323, 10.082, 7.133], [1.879, 4.763, 15.227], [2.413, 4.147, 11.302], [5.176, 6.732, 6.168], [1.083, 5.178, 8.754], [6.45, 5.825, 8.286], [5.37, 0.556, 8.315], [7.338, 1.634, 18.52], [5.628, 3.767, 15.126], [7.375, 4.169, 20.828], [1.988, 5.565, 18.767], [5.348, 9.528, 16.953], [9.169, 5.545, 18.962], [7.376, 7.95, 22.207], [0.381, 6.704, 20.625], [3.876, 4.175, 20.837], [5.626, 5.286, 21.111], [3.874, 7.953, 22.212], [2.166, 9.521, 15.174], [5.626, 0.042, 21.119], [0.376, 4.174, 20.837], [9.126, 1.404, 22.6], [5.649, 2.808, 18.685], [2.125, 1.409, 22.607], [3.876, 2.705, 22.231], [5.626, 1.406, 22.597], [0.322, 7.004, 18.399], [7.293, 6.782, 18.554], [9.012, 0.291, 18.916], [2.126, 9.102, 22.644], [2.126, 3.854, 22.65], [3.971, 5.547, 16.992], [2.171, 0.346, 19.038], [9.122, 3.85, 22.649], [0.379, 9.428, 20.827], [3.868, 1.456, 20.644], [5.757, 8.04, 18.365], [2.124, 6.659, 22.59], [3.806, 0.332, 17.059], [7.374, 1.452, 20.642], [7.5, 2.976, 16.978], [7.178, 1.643, 14.474], [5.614, 5.524, 18.98], [2.057, 8.043, 18.687], [5.61, 4.148, 17.092], [8.863, 8.052, 18.301], [3.864, 6.704, 20.626], [9.379, 9.77, 17.198], [0.378, 7.952, 22.212], [5.628, 9.097, 22.639], [2.126, 0.047, 21.125], [7.376, 9.424, 20.821], [0.346, 8.426, 16.892], [10.444, 5.8, 16.638], [3.874, 9.429, 20.827], [2.117, 9.57, 17.137], [0.376, 2.704, 22.232], [3.87, 1.667, 18.552], [9.127, 6.654, 22.579], [0.478, 1.837, 18.615], [9.126, 5.285, 21.111], [2.125, 5.292, 21.116], [3.866, 6.928, 18.448], [5.698, 0.262, 18.848], [5.629, 3.851, 22.65], [9.113, 2.818, 18.896], [3.829, 3.01, 16.954], [5.624, 6.657, 22.578], [0.378, 1.456, 20.644], [7.376, 2.702, 22.228], [2.191, 2.882, 18.826], [9.366, 10.447, 15.252], [9.124, 9.095, 22.637], [0.37, 3.282, 17.081], [9.075, 4.193, 17.416], [9.127, 0.041, 21.12], [0.889, 7.097, 14.398], [7.374, 6.698, 20.623], [2.275, 4.23, 17.204], [1.776, 3.192, 13.228], [0.473, 8.927, 14.728], [0.475, 7.212, 11.013], [7.371, 5.55, 16.94], [3.168, 7.342, 14.448], [7.179, 6.513, 15.228], [5.057, 10.1, 14.937], [1.991, 2.485, 10.521], [3.745, 8.246, 16.89], [8.196, 7.392, 11.93], [3.334, 0.309, 14.522], [0.498, 0.471, 17.184], [10.048, 4.756, 14.136]]}, "structure_after_r2SCAN": {"cell_angstrom": [10.5, 10.5, 28.0], "elements": "O O Si Si Si Si O Si O O O Si O O O O O O O O Si Si Si Si O O O O O O O Si O O O O O O Si O Si O O O Si Si Si Si O O Si Si Si O O O Si O O O O O O Si Si Si O O O O O O Hf O O O Hf O Hf O O Hf Hf O Hf O O O O Hf O Hf Hf O O O O O O O O O O O O O O O O Hf O O Hf Hf O Hf O O O O Hf Hf Hf O Hf Hf Hf Hf O O O O O O Hf O O O O Hf Hf O O Hf Ca Li Li O Ca Li O Li O Li Li O O", "tags": "0100001111100111010100100100001000100110110110111110111110110001001100001121112222212221222111221122212121111112122221121212122112112221121121211111111111111", "positions_angstrom": [[1.488, 1.186, 7.149], [3.822, 1.348, 10.388], [5.208, 3.607, 6.494], [2.001, 6.512, 8.714], [0.108, 1.765, 7.844], [2.524, 10.424, 6.924], [8.637, 2.427, 10.918], [8.531, 9.153, 10.079], [3.188, 1.355, 12.986], [5.54, 0.263, 12.002], [7.152, 8.868, 10.964], [10.142, 4.735, 8.144], [2.964, 9.984, 8.442], [8.774, 5.029, 11.622], [4.643, 9.306, 10.136], [7.168, 9.439, 13.82], [0.076, 7.246, 5.35], [5.779, 7.693, 15.296], [6.92, 10.474, 6.362], [5.218, 8.246, 12.589], [5.449, 0.636, 6.696], [6.545, 5.991, 6.635], [0.299, 5.543, 14.886], [3.738, 6.014, 6.358], [5.057, 3.62, 8.11], [6.715, 3.977, 10.165], [7.717, 6.801, 5.879], [5.443, 2.107, 6.017], [2.614, 6.814, 5.526], [1.752, 9.341, 5.992], [2.286, 6.724, 10.296], [5.653, 4.68, 9.173], [9.348, 0.839, 7.335], [1.266, 7.563, 7.718], [7.404, 3.868, 13.442], [9.539, 5.99, 7.323], [3.376, 6.123, 7.943], [3.385, 6.042, 12.605], [8.271, 3.932, 10.518], [9.103, 8.836, 6.465], [5.654, 9.278, 11.385], [0.291, 1.738, 9.44], [10.342, 3.314, 7.364], [9.292, -0.035, 10.67], [7.528, 0.184, 14.785], [9.23, 7.217, 6.279], [4.412, 1.438, 11.99], [5.738, 8.727, 14.056], [4.549, 5.293, 10.192], [9.067, 4.408, 9.24], [9.929, 1.438, 10.85], [4.172, 0.146, 9.321], [3.206, 5.458, 11.148], [7.007, -0.124, 16.423], [5.308, 2.728, 12.421], [7.93, 6.502, 13.579], [6.162, 2.932, 13.787], [7.96, 9.428, 8.559], [0.507, 1.771, 11.942], [9.393, 7.859, 10.409], [6.523, 4.466, 6.068], [3.907, 4.44, 5.93], [3.986, 0.092, 6.176], [8.439, 5.055, 13.217], [1.427, 7.761, 6.102], [8.323, 10.082, 7.133], [1.627, 4.599, 15.044], [2.378, 4.075, 11.175], [5.176, 6.732, 6.168], [1.083, 5.178, 8.754], [6.45, 5.825, 8.286], [5.37, 0.556, 8.315], [7.018, 1.415, 18.265], [5.325, 3.679, 14.931], [7.046, 3.935, 20.569], [1.683, 5.354, 18.574], [5.039, 9.324, 16.747], [8.841, 5.33, 18.709], [7.046, 7.716, 21.948], [0.051, 6.469, 20.366], [3.546, 3.941, 20.578], [5.297, 5.052, 20.852], [3.544, 7.719, 21.954], [1.867, 9.323, 14.944], [5.296, -0.193, 20.861], [0.046, 3.94, 20.578], [8.796, 1.17, 22.341], [5.33, 2.58, 18.467], [1.795, 1.175, 22.348], [3.546, 2.471, 21.972], [5.296, 1.172, 22.338], [-0.009, 6.824, 18.175], [6.986, 6.584, 18.295], [8.707, 0.08, 18.669], [1.796, 8.867, 22.385], [1.796, 3.619, 22.391], [3.645, 5.356, 16.778], [1.856, 0.127, 18.784], [8.792, 3.615, 22.39], [0.049, 9.194, 20.568], [3.538, 1.222, 20.385], [5.428, 7.82, 18.149], [1.795, 6.425, 22.332], [3.492, 0.14, 16.792], [7.045, 1.217, 20.383], [7.172, 2.778, 16.752], [6.868, 1.538, 14.286], [5.309, 5.297, 18.726], [1.736, 7.832, 18.441], [5.29, 3.956, 16.912], [8.538, 7.854, 18.049], [3.534, 6.47, 20.368], [9.076, 9.59, 16.938], [0.048, 7.717, 21.953], [5.298, 8.863, 22.38], [1.796, -0.187, 20.866], [7.046, 9.19, 20.562], [0.026, 8.241, 16.646], [10.221, 5.629, 16.465], [3.544, 9.194, 20.568], [1.798, 9.369, 16.895], [0.046, 2.47, 21.973], [3.549, 1.45, 18.3], [8.797, 6.42, 22.32], [0.154, 1.634, 18.369], [8.796, 5.051, 20.852], [1.796, 5.057, 20.857], [3.545, 6.728, 18.221], [5.365, 0.036, 18.601], [5.299, 3.617, 22.391], [8.785, 2.612, 18.639], [3.516, 2.818, 16.729], [5.294, 6.423, 22.319], [0.048, 1.222, 20.386], [7.046, 2.468, 21.969], [1.874, 2.665, 18.601], [9.083, 10.397, 15.047], [8.795, 8.86, 22.378], [0.065, 3.086, 16.851], [8.762, 3.983, 17.16], [8.798, -0.193, 20.861], [0.634, 6.897, 14.152], [7.044, 6.464, 20.364], [1.964, 4.037, 17.017], [1.781, 3.142, 13.122], [0.186, 8.733, 14.451], [0.428, 7.111, 11.017], [7.069, 5.344, 16.696], [2.923, 7.221, 14.358], [6.748, 6.184, 14.974], [4.771, 9.832, 14.732], [1.94, 2.426, 10.429], [3.434, 8.048, 16.663], [8.099, 7.246, 11.784], [3.091, 0.12, 14.378], [0.194, 0.278, 16.944], [9.744, 4.576, 14.094]]}, "run_times": ["melt and quench of 2 cells with the learned potential PET-MAD, 64 runs (157 atoms): 1,968 to 5,883 s each on 4 vCPUs (AMD EPYC, Intel Xeon).", "r²SCAN relaxation, 127 runs (157 atoms): 94 to 970 s each on 16 vCPUs (AMD EPYC, Intel Xeon).", "HSE06 single point, 4 runs (157 atoms): 369 to 795 s each on 16 vCPUs (AMD EPYC, Intel Xeon)."]}